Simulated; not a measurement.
{"formula": "RuIr4Ga5", "space_group": "P4/mmm", "property": "Mössbauer parameters", "of": {"nucleus": "99Ru"}, "method": {"name": "r²SCAN", "program": "dft", "known_error": "In our tests its isomer shifts missed 11 measured ones by 0.06 mm/s on average, of a range of 1.9."}, "notes": ["The parameters are for atoms at rest. Velocities are for the γ ray of 89.4 keV. The coupling is eQVzz, for the excited level's tabulated quadrupole moment Q of +231 mb (Stone, IAEA, INDC(NDS)-0833, 2021).", "The isomer shift is against Ru metal, from the density at the nucleus by a straight line that is fitted to the measured shifts of 11 sites. Four of those are complex ions, which we calculated in salts of our own choice. We haven't compared this nucleus's calculated couplings with measured ones.", "Spin–orbit coupling is left out, which can move the gradients at and beside Ir. In our tests it moved some heavy elements' by next to nothing, and Bi's in Bi₂Se₃ by over half."], "structure": {"cell": {"a": 3.019, "c": 15.07}, "sites": [["Ru", "1a", 0, 0, 0], ["Ir", "2g", 0, 0, 0.2], ["Ir", "2g", 0, 0, 0.4], ["Ga", "1d", 0.5, 0.5, 0.5], ["Ga", "2h", 0.5, 0.5, 0.0945], ["Ga", "2h", 0.5, 0.5, 0.2975]], "relaxed_in": "r²SCAN", "starting_structure": "a calculated one from the Alexandria database"}, "values": {"sites": {"Ru": {"isomer_shift_mm_per_s": -0.62, "quadrupole_coupling_mm_per_s": 0.35, "Vzz_1e21_V_per_m2": 4.46, "asymmetry": 0, "Vzz_axis": "along c"}}}, "ground_state": {"method": "r²SCAN", "program": "dft", "energy_above_hull_meV_per_atom": 19, "magnetic_order": "none"}, "notes_on_the_results": {"notes": ["By Löwdin's projections, Ru's d orbitals hold 7.60 electrons, and dxy + dx²−y² − (dxz + dyz)/2 − dz² is +0.05, with z along the axis of Vzz. These counts move charge from anions to cations, so they compare only between sites with like neighbours, and to about 0.03 electron. A positive imbalance makes Vzz more positive, but uneven p orbitals, which aren't counted, often outweigh it."]}, "run_times": {"this_property": ["r²SCAN single point with electric field gradients (10 atoms, 2,888 k-points): 24 s on 16 vCPUs (AMD EPYC).", "r²SCAN single point with electric field gradients (10 atoms, 1,350 k-points): 36 s on 4 vCPUs (AMD EPYC).", "r²SCAN single point (10 atoms, 676 k-points): 26 s on 4 vCPUs (AMD EPYC).", "Together these used 11 vCPU-minutes."]}}